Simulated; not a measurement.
{"formula": "LaCu2Ag2", "space_group": "I4/mmm", "property": "Bader charges", "method": {"name": "r²SCAN, with Bader's analysis of the density", "program": "our DFT code", "known_error": "In our tests on over 100 crystals, our DFT code's and VASP's mean charges of an element differed by 0.01 e in the median, and by about 0.3 e at most, in perchlorates, where our DFT code's match a calculation with all the electrons."}, "notes": ["A Bader charge is not an oxidation state: in a salt it's usually smaller, and in an alloy it also counts how the atoms share the space.", "Our own script averages the atoms' charges, and gives any maximum of the density on a bond between two like atoms of a non-metal or metalloid to those atoms.", "Electrons between the atoms, as in an electride, count as an atom's unless the density has a maximum there."], "structure": {"cell": {"a": 4.095, "c": 11.515}, "sites": [["La", "2a", 0, 0, 0], ["Cu", "4e", 0, 0, 0.3958], ["Ag", "4d", 0, 0.5, 0.25]], "relaxed_in": "r²SCAN", "starting_structure": "a calculated one from the Alexandria database"}, "values": {"mean_charges_e": {"La": 1.51, "Cu": -0.42, "Ag": -0.34}, "mean_basin_volumes_Å3": {"La": 22.7, "Cu": 16.7, "Ag": 20.3}}, "ground_state": {"method": "r²SCAN", "program": "our DFT code", "energy_above_hull_meV_per_atom": 70, "magnetic_order": "none"}, "run_times": {"this_property": ["Our DFT code, r²SCAN single point with Bader charges (5 atoms, 864 k-points): 14 s on 4 vCPUs (AMD EPYC)."]}}